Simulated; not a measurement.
{"formula": "ScNb2Ga4", "space_group": "I4/mmm", "property": "electric field gradients and quadrupole couplings", "method": {"name": "r²SCAN", "program": "dft", "known_error": "In our tests on 74 crystals, 83 quadrupole couplings of various elements lay typically 10% from the measured ones, and within 25% four times in five, though small ones can be far off."}, "notes": ["The gradients are for atoms at rest. Vzz is the tensor's principal value of largest size. A coupling is the size of eQVzz/h, for the isotope's tabulated quadrupole moment Q (Stone, IAEA, INDC(NDS)-0833, 2021)."], "caution": "Some of these results are doubtful; see the notes after them.", "values": {"sites": {"Sc": {"Vzz_1e21_V_per_m2": 3.52, "asymmetry": 0.0, "isotope": "45Sc", "quadrupole_coupling_size_MHz": 18.7, "highest_NQR_line_MHz": 4.01}, "Nb": {"Vzz_1e21_V_per_m2": -9.53, "asymmetry": 0.0, "isotope": "93Nb", "quadrupole_coupling_size_MHz": 73.7, "highest_NQR_line_MHz": 12.3}, "Ga": {"Vzz_1e21_V_per_m2": -9.43, "asymmetry": 0.07, "Vzz_axis": "at right angles to c", "isotope": "69Ga", "quadrupole_coupling_size_MHz": 39.0, "highest_NQR_line_MHz": 19.5}}}, "structure": {"cell": {"a": 6.606, "c": 5.541}, "sites": [["Sc", "2a", 0, 0, 0], ["Nb", "4d", 0, 0.5, 0.25], ["Ga", "8h", 0.3015, 0.3015, 0]], "relaxed_in": "r²SCAN", "starting_structure": "a calculated one from the Alexandria database"}, "ground_state": {"method": "r²SCAN", "program": "dft", "energy_above_hull_meV_per_atom": 8, "magnetic_order": "none"}, "notes_on_the_results": {"notes": ["Among the atoms of Ga, Vzz lies along 2 different directions.", "By Löwdin's projections, Ga's p orbital along the axis of Vzz holds 0.87 electrons, and the two across it 0.73 each on average. These counts move charge from anions to cations, so they compare only between sites with like neighbours, and to about 0.03 electron. In our tests an imbalance of under 0.2 electron followed the gradient poorly.", "At Sc and Nb, a coarser mesh of k-points may change the gradient by up to a quarter, or by 0.04 × 10²¹ V/m² where it is small."]}, "run_times": {"this_property": ["r²SCAN single point with electric field gradients (7 atoms, 15×15×15 k-mesh): 11 s on 16 vCPUs (AMD EPYC).", "r²SCAN single point with electric field gradients (7 atoms, 1,536 k-points): 24 s on 4 vCPUs (AMD EPYC).", "r²SCAN single point (7 atoms, 9×9×9 k-mesh): 17 s on 4 vCPUs (AMD EPYC).", "Together these used 5.7 vCPU-minutes."]}}